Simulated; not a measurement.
{"formula": "AgWSbO6", "space_group": "P-31c", "property": "spin–orbit splittings at the band edges", "method": {"name": "r²SCAN with spin–orbit coupling", "program": "dft", "known_error": "In our tests on 11 semiconductors with no atom heavier than tellurium, r²SCAN's split-off energies were typically 5% under the measured ones (in Carrier and Wei, arXiv:cond-mat/0403409), while its gaps are usually too narrow, and its spin splittings have had only one test against measurement (Sakano et al., arXiv:1205.3005)."}, "notes": ["The bands, and so the gap, were made self-consistent with spin–orbit coupling, with no atom moved.", "The crystal has an inversion, which with time reversal keeps every level twofold, so no band's spins are split.", "The remaining notes are on the crystal's structure and ground state.", "r²SCAN puts Cu's and Ag's filled d levels too high, so such a compound's gap is typically 0.8 to 1.5 eV too narrow, and can close."], "values": {"r²SCAN_gap_without_the_coupling_eV": 0.82, "r²SCAN_gap_with_the_coupling_eV": 0.78, "valence_top_at": "M", "conduction_bottom_at": "Γ", "valence_spin_splitting_meV": 0, "valence_spin_splitting_coefficient_α_eV_Å": 0, "conduction_spin_splitting_meV": 0, "conduction_spin_splitting_coefficient_α_eV_Å": 0}, "structure": {"cell": {"a": 5.274, "c": 10.08}, "sites": [["Ag", "2b", 0, 0, 0], ["W", "2c", "1/3", "2/3", 0.25], ["Sb", "2d", "2/3", "1/3", 0.25], ["O", "12i", 0.0087, 0.3894, 0.1432]], "relaxed_in": "r²SCAN", "starting_structure": "a calculated one from the Alexandria database"}, "ground_state": {"method": "r²SCAN", "program": "dft", "energy_above_hull_meV_per_atom": 109, "magnetic_order": "none"}, "notes_on_the_results": {"notes": ["Without the coupling, neither edge is a threefold level that lies clear of the other bands, so no split-off energy is given."]}, "run_times": {"this_property": ["r²SCAN+SOC single point with band energies (18 atoms, 75 k-points, with a search for the band edges over many further k-points): 11 s on 16 vCPUs (AMD EPYC)."]}}